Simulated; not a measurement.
{"formula": "KNH2", "space_group": "P2_1/m", "property": "lattice thermal conductivity", "of": {"temperature_K": 300}, "method": {"name": "the phonons' Boltzmann equation with three-phonon, four-phonon and isotope scattering, and wave-like tunnelling between branches, on forces from r²SCAN+rVV10", "program": "The DFT code, phono3py 4.13 and FourPhonon 1.3, with our own scripts for the force constants", "known_error": "In our tests near 300 K, some in PBEsol, crystals that were too anharmonic for this method or had imaginary modes came out at 0.3 to 4 times the measured value."}, "notes": ["Wavevectors q are in the reciprocal axes of the conventional cell.", "The remaining notes are on the crystal's structure and ground state.", "The gap in r²SCAN+rVV10 is typically 20 to 30% too narrow, by our tests."], "caution": "Some of these results are doubtful; see the notes after them.", "structure": {"cell": {"a": 4.508, "b": 3.71, "c": 6.1, "beta": 95.49}, "sites": [["K", "2e", 0.2229, 0.25, 0.3088], ["N", "2e", 0.275, 0.25, 0.7665], ["H", "4f", 0.3028, 0.0377, 0.874]], "relaxed_in": "r²SCAN+rVV10", "starting_structure": "a measured one from the Crystallography Open Database"}, "values": {"conductivity_W_per_m_K": null}, "ground_state": {"method": "r²SCAN+rVV10", "program": "dft", "energy_above_hull_meV_per_atom": 0, "magnetic_order": "none"}, "notes_on_the_results": {"notes": ["The conductivity isn't settled, since at 300 K the calculated widths of its phonons are on average 66.1% of their frequencies, counting none as over 100%, and we trust this perturbation theory only up to 8%. Without four-phonon scattering, whose calculated rates are unsure once they are so high, the mean width would be 8.5%. The fitted force constants give no imaginary phonon.", "Much of the heat would pass by tunnelling between modes, which this method overestimates in a crystal of weakly bound layers, chains or molecules. The solution itself came to 1.83 W/(m K), as a mean over directions. That and the figures below may be far off, and count as no values. In our tests, crystals that were too anharmonic mostly came out at 0.4 to 0.9 times their measured conductivities, but CuI at 4 times. The force constants were fitted to the forces in 178 randomly displaced supercells, with Born charges found by perturbation theory with r²SCAN.", "By direction, the solution came to 0.59 W/(m K) along a, 3.09 along b and 1.78 along c, and its principal values are 0.57, 1.83 and 3.09. The lowest lies 5° from a. The lowest isn't settled, since much of it is tunnelling between modes, which this method overestimates across weakly bound layers or chains.", "The heat capacity is 2.12 MJ/(m³ K). In displacements as large as classical thermal motion's, the cubic forces are 27% of the harmonic ones. The strongest bonds set that figure, which says little of a loosely held atom. Over all the modes, most of which carry little heat, the phonons' widths are on average 66.1% of their frequencies, and would be 8.5% without four-phonon scattering. Four-phonon collisions make 67% of the scattering of those that carry the heat.", "Half of the heat is carried by phonons below 50 cm⁻¹, and nine tenths below 111, in a spectrum that reaches 3433 and whose widest gap runs from 1608 to 3362. Half is carried by free paths of over 2.8 nm, in modes that hold 0.81% of the heat capacity. Half is carried by phonons that are faster than 2.7 km/s, and half by those that live longer than 0.97 ps. These medians follow whichever modes still carry the heat, so more scattering can raise them.", "By frequency, in steps of 20 cm⁻¹ from zero, the shares of the heat are 5, 34, 18, 18, 12, 5, 1, 1, 1 and 1%, with 4% above 200. By branch, counted from the lowest at each wavevector, the first 6 carry 22, 27, 33, 6, 5 and 1%, and the other 18 together 7%.", "These are the 8 modes with the largest shares of the heat on this mesh of 1,287 wavevectors, each with its number of equivalent wavevectors, its frequency, speed and lifetime, and their joint share: branch 3 at q = (0, 1/13, 0), ×2, 31 cm⁻¹, 4.5 km/s, 7.1 ps, 5.0%; branch 3 at q = (0, 1/13, 1/9), ×4, 39 cm⁻¹, 4.1 km/s, 4.9 ps, 4.7%; branch 3 at q = (1/11, 0, 0), ×2, 32 cm⁻¹, 4.7 km/s, 4.1 ps, 3.0%; branch 3 at q = (0, 0, 1/9), ×2, 30 cm⁻¹, 4.7 km/s, 3.6 ps, 2.4%; branch 1 at q = (0, 0, 1/9), ×2, 12 cm⁻¹, 2.3 km/s, 15 ps, 2.4%; branch 2 at q = (1/11, 1/13, 0), ×4, 24 cm⁻¹, 2.4 km/s, 6.0 ps, 2.0%; branch 3 at q = (0, 2/13, 1/9), ×4, 65 cm⁻¹, 4.0 km/s, 2.3 ps, 1.6%; branch 3 at q = (1/11, 1/13, 0), ×4, 48 cm⁻¹, 4.7 km/s, 1.2 ps, 1.6%. The modes nearest Γ also stand for the longer waves that the mesh misses, so their shares, and those of the lowest frequencies, depend on the mesh. The four-phonon rates are sampled at random, so the lifetime and share of a mode that is scattered mostly that way can be far off.", "It would be the same with one isotope of each element, and the same by relaxation times, which treat every collision as resisting the flow. Tunnelling between modes gives 81% of it, or 1.5 W/(m K), which is left out of the shares of the heat above. Our own correction for the longest sound waves, which phono3py's mesh samples poorly, gives 3% of the conductivity. In grains of 100 nm, whose walls scatter every phonon, it is 1.80 W/(m K), or 98% as much. That includes 1.5 W/(m K) of tunnelling, which was calculated again with the walls' scattering added to the modes' widths. Of the heat in those grains, tunnelling aside, half is carried below 55 cm⁻¹ and nine tenths below 114, and the lowest three branches carry 80%. Tunnelling isn't calculated again for the mean value with one isotope of each element, but is held at 1.5 W/(m K). No value is given without four-phonon scattering, since it came out over three times as high or unphysical, as can happen where a mode has almost no three-phonon decay on the mesh.", "By the fitted force constants, the lowest optical mode at Γ is 78 cm⁻¹, moving the atoms mostly along b, with 79% of its kinetic energy on K and 19% on N; and the lowest mode of the waves that double the cell, at q = (0, 0, 1/2), is 37 cm⁻¹, moving the atoms mostly along a, with 80% of its kinetic energy on K and 17% on N. Under 40 cm⁻¹ the fit can be off by tens of cm⁻¹, and can hide a weak instability. A mode can be low because its atoms are heavy, so these shares needn't show which atom is held most loosely.", "At 300 K its phonons are strongly damped. Heat then also shifts their frequencies, which is left out, and can change the value by a third or more. The widths and the four-phonon share may be too high, and the conductivity too low, since the crystal has stiff bonds, with phonons up to 3433 cm⁻¹, and where such bonds swing, as in a molecular ion, this method can overstate four-phonon scattering. Hydrogen's zero-point motion is large, and its effect on the force constants is left out. In our test, r²SCAN gave LiH 1.5 times its measured conductivity, and NaH 3 times a pressed pellet's.", "A separate calculation of its harmonic spectrum, by frozen waves, found no imaginary mode at its own wavevectors.", "The remaining notes are on the crystal's structure and ground state.", "Its volume ends 8% smaller than in the measured structure from which it began. The calculation leaves out thermal and zero-point expansion.", "Learned potentials relaxed some other structures of this formula and put them higher, and DFT didn't calculate them, so one may still be lower."]}, "run_times": {"this_property": ["Drawing of randomly displaced supercells: 2 s on 4 vCPUs (AMD EPYC).", "r²SCAN+rVV10 single point, 168 runs: from 5 s (32 atoms, 6 k-points) to 17 s (40 atoms, 2×2×2 k-mesh) on 4 vCPUs, summing to 26 min.", "r²SCAN+rVV10 single point, 14 runs: from 5 s (32 atoms, 16 k-points) to 8 s (40 atoms, 12 k-points) on 16 vCPUs (AMD EPYC), summing to 87 s.", "r²SCAN DFPT permittivity and Born charges with their ground state (8 atoms, 144 k-points, further k-points of its own for the field's response): 8 s on 16 vCPUs (AMD EPYC).", "phono3py and FourPhonon, phonon Boltzmann transport with three-phonon scattering and randomly sampled four-phonon processes, after a fit of force constants to given forces (8 atoms, 1,287 three-phonon q-points): 5.2 min on 16 vCPUs (Intel Xeon).", "Together these used 3.6 vCPU-hours."]}}